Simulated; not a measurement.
{"formula": "ScNiZnIn", "space_group": "F-43m", "property": "orbital make-up of the electronic states", "method": {"name": "r²SCAN, with Löwdin's projections of the states", "program": "our DFT code", "known_error": "In our tests on 61 crystals, our DFT code and VASP agreed within 0.05 eV on a centre and 1 point on a share nine times in ten, but another choice of orbitals often changes a share by 10 to 60% of itself, and typically moves a centre by 0.1 eV, or by 0.3 for an early metal's d and 0.7 for a metal's p."}, "notes": ["Our DFT code projects the states on free atoms' orbitals, made orthogonal by Löwdin's method, and our own script averages over energy, so counts and shares are approximate.", "A shell's centre is the mean energy of the middle 80% of its filled states, over all its element's atoms, and its marks are the means around their 10% and 90% points. Its count includes its share of the bonds, so a formally empty shell has one too.", "In our tests against measurement (in arXiv:1505.05245 and arXiv:2007.11150), r²SCAN put the d states of Zn and Cd 1.6 to 3.2 eV too high.", "Energies are from the Fermi level, and states are counted down to −12 eV, or −17 for Sc 3d, Zn 3d, In 5s and In 5p. A shell may have gaps between its marks, so its centre is a mean and needn't be a level. Weight in a distant band can pull a mark far out, and the centre too.", "Densities of states are of both spins, and are converged to about 5%, except beside narrow peaks and in dips. Those at the Fermi level are averaged over about 0.1 eV, so beside a steep edge they take in its tail.", "The rest of the states lies in shells that aren't named, such as most elements' outer s, or in no orbital, as between the atoms. Most metals' empty p shells aren't projected on, so their neighbours' counts and shares take in part of that weight.", "The d shell of Sc is wide enough to take in part of the neighbours' states, so its weight in the filled states and at the Fermi level can be too high.", "These states are calculated without spin–orbit coupling, which would split In 5p."], "structure": {"cell": {"a": 6.376}, "sites": [["Sc", "4a", 0, 0, 0], ["Ni", "4c", 0.25, 0.25, 0.25], ["Zn", "4d", 0.75, 0.75, 0.75], ["In", "4b", 0.5, 0.5, 0.5]], "relaxed_in": "r²SCAN", "starting_structure": "a calculated one from the Open Quantum Materials Database"}, "values": {"filled_shells": {"Sc 3d": {"electrons_per_atom": 2.2, "centre_eV": -1.94, "lower_mark_eV": -5.6, "upper_mark_eV": -0.2}, "Ni 3d": {"electrons_per_atom": 9.0, "centre_eV": -1.55, "lower_mark_eV": -2.5, "upper_mark_eV": -0.8}, "Zn 3d": {"electrons_per_atom": 9.9, "centre_eV": -7.85, "lower_mark_eV": -8.1, "upper_mark_eV": -7.7}, "In 5s": {"electrons_per_atom": 1.3, "centre_eV": -6.63, "lower_mark_eV": -8.7, "upper_mark_eV": -3.1}, "In 5p": {"electrons_per_atom": 3.0, "centre_eV": -3.14, "lower_mark_eV": -6.4, "upper_mark_eV": -0.7}}, "states_at_the_fermi_level_per_eV_per_atom": 0.45, "mean_states_per_eV_per_atom_in_ranges_from_the_fermi_level": {"−1.5 to 0 eV": 0.93, "−0.3 to 0 eV": 0.6, "0 to 0.3 eV": 0.32, "0 to 1.5 eV": 0.32}, "shares_at_the_fermi_level_percent": {"Sc 3d": 43, "Ni 3d": 27, "In 5p": 16, "In 5s": 1, "Zn 3d": 1, "the rest": 12}, "states_at_the_fermi_level_per_eV_per_atom_of_its_element": {"Sc 3d": 0.77, "Ni 3d": 0.49, "Zn 3d": 0.013, "In 5s": 0.019, "In 5p": 0.28}}, "ground_state": {"method": "r²SCAN", "program": "our DFT code", "energy_above_hull_meV_per_atom": 72, "magnetic_order": "none"}, "notes_on_the_results": {"notes": ["Within 1.5 eV of the Fermi level the density of states, per eV and atom and averaged over about 0.1 eV, is highest (4.46) at the lower end of that range. Within 1.5 eV of the Fermi level it is lowest (0.21) at +0.45 eV."]}, "run_times": {"this_property": ["Our DFT code, r²SCAN single point with density of states (4 atoms, 10×10×10 k-mesh, 18×18×18 k-mesh for the density of states): 23 s on 4 vCPUs (AMD EPYC)."]}}